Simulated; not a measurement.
{"formula": "PaCo6Si4", "space_group": "P-6m2", "property": "Bader charges", "method": {"name": "r²SCAN, with Bader's analysis of the density", "program": "our DFT code", "known_error": "In our tests on over 100 crystals, our DFT code's and VASP's mean charges of an element differed by 0.01 e in the median, and by about 0.3 e at most, in perchlorates, where our DFT code's match a calculation with all the electrons."}, "notes": ["Sites are numbered by element in the order of the structure's list, and are given only where an element's atoms differ by 0.05 e or more.", "A Bader charge is not an oxidation state: in a salt it's usually smaller, and in an alloy it also counts how the atoms share the space.", "Our own script averages the atoms' charges, and gives any maximum of the density on a bond between two like atoms of a non-metal or metalloid to those atoms.", "Electrons between the atoms, as in an electride, count as an atom's unless the density has a maximum there.", "The values leave out spin–orbit coupling.", "The remaining notes are on the crystal's structure and ground state.", "Few compounds of Pa have been made, so a missing competing phase is likelier than usual.", "DFT can miss strong correlation in the 5f bands of protactinium, so the real states at the Fermi level may be quite different.", "r²SCAN can give a metal moments that are too large, or that the real one lacks, and can choose the wrong order."], "caution": "The crystal's structure or ground state is in some doubt; see the notes after the results.", "values": {"mean_charges_e": {"Pa": 1.72, "Co": -0.39, "Si": 0.16}, "charges_of_unlike_sites_e": {"Si1": 0.34, "Si2": 0.1}, "mean_basin_volumes_Å3": {"Pa": 18.2, "Co": 11.7, "Si": 11.4}}, "structure": {"cell": {"a": 6.52, "c": 3.633}, "sites": [["Pa", "1a", 0, 0, 0], ["Co", "3j", 0.5335, 0.4665, 0], ["Co", "3k", 0.2021, 0.7979, 0.5], ["Si", "1c", "1/3", "2/3", 0], ["Si", "3k", 0.7981, 0.2019, 0.5]], "relaxed_in": "r²SCAN", "starting_structure": "a calculated one from the Alexandria database"}, "ground_state": {"method": "r²SCAN", "program": "our DFT code", "energy_above_hull_meV_per_atom": 0, "magnetic_order": "antiferromagnetic", "kind_of_order_is_decided_in_this_method": false}, "notes_on_the_results": {"notes": ["The remaining notes are on the crystal's structure and ground state.", "The magnetic order is undecided, since the lowest states are too close to rank with confidence."]}, "run_times": {"this_property": ["Our DFT code, r²SCAN single point with Bader charges (22 atoms, 448 k-points, spin-polarised): 5.9 min on 16 vCPUs (Intel Xeon)."]}}